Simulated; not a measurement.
{"formula": "LaSe", "space_group": "Fm-3m", "property": "formation and cohesive energy", "units": {"formation energy": "eV per atom", "cohesive energy": "eV per atom"}, "notes": ["The measured volume is a single paper's, mostly at room temperature, and other papers' can differ from it by 1 or 2%.", "These energies are for 0 K, without zero-point motion, and without spin–orbit coupling unless their method names it.", "The starting structure is a measured one from the Crystallography Open Database, with 2 atoms in the primitive cell.", "A method without structure_from relaxed the crystal itself. Its time sums all of its runs on this crystal, with any search of magnetic orders. A method with structure_from starts from that ground state, whose runs its time leaves out, and so does one with relaxed_again_from, which then relaxes the crystal by its own method. Runs on elements and free atoms, which many crystals share, are mostly left out too. Machines differ, so like runs' times can differ severalfold. K-points are counted before symmetry."], "calculated": {"learned potentials": [{"method": "MACE-MPA-0 (a learned potential that was trained on PBE), at its own relaxed structure and not DFT's", "program": "UPET 0.3.1; MACE 0.3.16; ASE 3.30", "values": {"formation energy": -2.015}, "vCPU_hours": 0.24, "longest_run": "The learned potentials MACE-MPA-0, PET-MAD, PET-OMat and PET-OMATPES, relaxation in each (11 atoms): 42 s on 4 vCPUs (AMD EPYC)", "time_is_shared_with": ["PET-MAD", "PET-OMATPES", "PET-OMat"]}, {"method": "PET-MAD (a learned potential that was trained on r²SCAN), at its own relaxed structure and not DFT's", "program": "UPET 0.3.1; MACE 0.3.16; ASE 3.30", "values": {"formation energy": -2.259}, "vCPU_hours": 0.24, "longest_run": "The learned potentials MACE-MPA-0, PET-MAD, PET-OMat and PET-OMATPES, relaxation in each (11 atoms): 42 s on 4 vCPUs (AMD EPYC)", "time_is_shared_with": ["PET-OMATPES", "PET-OMat", "MACE-MPA-0"]}, {"method": "PET-OMat (a learned potential that was trained on PBE), at its own relaxed structure and not DFT's", "program": "UPET 0.3.1; MACE 0.3.16; ASE 3.30", "values": {"formation energy": -1.991}, "vCPU_hours": 0.24, "longest_run": "The learned potentials MACE-MPA-0, PET-MAD, PET-OMat and PET-OMATPES, relaxation in each (11 atoms): 42 s on 4 vCPUs (AMD EPYC)", "time_is_shared_with": ["PET-MAD", "PET-OMATPES", "MACE-MPA-0"]}, {"method": "PET-OMATPES (a learned potential that was trained on r²SCAN), at its own relaxed structure and not DFT's", "program": "UPET 0.3.1; MACE 0.3.16; ASE 3.30", "values": {"formation energy": -2.276}, "vCPU_hours": 0.24, "longest_run": "The learned potentials MACE-MPA-0, PET-MAD, PET-OMat and PET-OMATPES, relaxation in each (11 atoms): 42 s on 4 vCPUs (AMD EPYC)", "time_is_shared_with": ["PET-MAD", "PET-OMat", "MACE-MPA-0"]}], "the local density approximation": [{"method": "LDA", "program": "our DFT code", "notes": ["Its PAW files were made for PBE, and in tests two programs' LDA formation energies typically differed by 0.01 eV per atom, and by 0.02 in oxides."], "values": {"formation energy": -2.053}, "volume_above_measured_percent": -3.3, "vCPU_hours": 0.033, "longest_run": "Our DFT code, LDA relaxation (2 atoms, 16×16×16 k-mesh, 4 steps): 12 s on 4 vCPUs (Intel Xeon)"}], "GGAs": [{"method": "AM05", "program": "VASP 6.6.1", "values": {"formation energy": -1.998}, "volume_above_measured_percent": -0.9}, {"method": "BLYP", "program": "our DFT code", "values": {"formation energy": -1.988}, "volume_above_measured_percent": 9.2, "vCPU_hours": 0.03, "longest_run": "Our DFT code, BLYP relaxation (2 atoms, 15×15×15 k-mesh, 4 steps): 9 s on 4 vCPUs (Intel Xeon)"}, {"method": "PBE", "program": "VASP 6.6.1", "values": {"formation energy": -1.991}, "volume_above_measured_percent": 3.1}, {"method": "PBE", "program": "our DFT code", "values": {"formation energy": -1.992}, "volume_above_measured_percent": 3.1, "vCPU_hours": 0.029, "longest_run": "Our DFT code, PBE relaxation (2 atoms, 16×16×16 k-mesh, 3 steps): 10 s on 4 vCPUs (Intel Xeon)"}, {"method": "PBEsol", "program": "our DFT code", "values": {"formation energy": -2.028}, "volume_above_measured_percent": -1.2, "vCPU_hours": 0.027, "longest_run": "Our DFT code, PBEsol relaxation (2 atoms, 16×16×16 k-mesh, 4 steps): 7 s on 4 vCPUs (AMD EPYC)"}, {"method": "PBEsol", "program": "VASP 6.6.1", "values": {"formation energy": -2.025}, "volume_above_measured_percent": -1.2}, {"method": "revPBE", "program": "our DFT code", "values": {"formation energy": -1.929}, "volume_above_measured_percent": 5.0, "vCPU_hours": 0.072, "longest_run": "Our DFT code, revPBE relaxation (2 atoms, 12×12×12 k-mesh, 5 steps): 15 s on 4 vCPUs (Intel Xeon)"}, {"method": "RPBE", "program": "our DFT code", "values": {"formation energy": -1.908}, "volume_above_measured_percent": 5.8, "vCPU_hours": 0.053, "longest_run": "Our DFT code, RPBE relaxation (2 atoms, 12×12×12 k-mesh, 5 steps): 10 s on 4 vCPUs (Intel Xeon)"}], "GGAs with dispersion forces": [{"method": "BEEF-vdW", "program": "VASP 6.6.1", "values": {"formation energy": -1.979}, "volume_above_measured_percent": 4.8}, {"method": "optB86b-vdW", "program": "VASP 6.6.1", "values": {"formation energy": -2.039}, "volume_above_measured_percent": 1.1}, {"method": "optB88-vdW", "program": "VASP 6.6.1", "values": {"formation energy": -2.059}, "volume_above_measured_percent": 3.0}, {"method": "PBE+D3", "program": "our DFT code", "values": {"formation energy": -2.038}, "volume_above_measured_percent": -0.5, "vCPU_hours": 0.051, "longest_run": "Our DFT code, PBE+D3 relaxation (2 atoms, 12×12×12 k-mesh, 5 steps): 15 s on 4 vCPUs (Intel Xeon)"}, {"method": "rev-vdW-DF2", "program": "VASP 6.6.1", "values": {"formation energy": -2.036}, "volume_above_measured_percent": 1.3}, {"method": "revPBE+D3", "program": "our DFT code", "values": {"formation energy": -2.042}, "volume_above_measured_percent": -1.8, "vCPU_hours": 0.033, "longest_run": "Our DFT code, revPBE+D3 relaxation (2 atoms, 16×16×16 k-mesh, 4 steps): 11 s on 4 vCPUs (Intel Xeon)"}, {"method": "rVV10", "program": "VASP 6.6.1", "values": {"formation energy": -1.967}, "volume_above_measured_percent": 5.8}, {"method": "vdW-DF-cx", "program": "VASP 6.6.1", "values": {"formation energy": -2.038}, "volume_above_measured_percent": -0.4}, {"method": "vdW-DF2", "program": "VASP 6.6.1", "values": {"formation energy": -1.986}, "volume_above_measured_percent": 12.4}, {"method": "vdW-DF3-opt2", "program": "VASP 6.6.1", "values": {"formation energy": -2.038}, "volume_above_measured_percent": 0.8}, {"method": "BEEF-vdW, with its ensemble's spread", "program": "VASP 6.6.1", "relaxed_again_from": "r²SCAN+rVV10", "uncertainty_of_the_calculation": {"formation energy": 0.15}, "values": {"formation energy": -1.979}}], "meta-GGAs": [{"method": "LAK", "program": "VASP 6.6.1", "values": {"formation energy": -2.097}, "volume_above_measured_percent": 7.9, "notes_on_the_results": {"notes": ["Its formation energy is from double hcp La (space group P6_3/mmc, antiferromagnetic in LAK, unlike the real metal) and trigonal Se (space group P3_121)."]}}, {"method": "MS2", "program": "VASP 6.6.1", "values": {"formation energy": -2.092}, "volume_above_measured_percent": 0.8}, {"method": "revTPSS", "program": "VASP 6.6.1", "notes": ["In our tests this functional took one or more elements, which it isn't run on, to energies that seem too low by over 0.1 eV per atom. A compound could do the same."], "values": {"formation energy": -2.099}, "volume_above_measured_percent": 1.5}, {"method": "r²SCAN", "program": "our DFT code", "values": {"formation energy": -2.256, "cohesive energy": 5.49}, "volume_above_measured_percent": 3.1, "vCPU_hours": 0.044, "longest_run": "Our DFT code, r²SCAN relaxation (2 atoms, 16×16×16 k-mesh, 4 steps): 11 s on 4 vCPUs (AMD EPYC)"}, {"method": "r²SCAN", "program": "VASP 6.6.1", "values": {"formation energy": -2.255, "cohesive energy": 5.49}, "volume_above_measured_percent": 3.1}, {"method": "r²SCAN", "program": "ABINIT 10.8.3", "values": {"formation energy": -2.246}, "volume_above_measured_percent": 3.3}, {"method": "r²SCAN+D3", "program": "our DFT code", "values": {"formation energy": -2.283}, "volume_above_measured_percent": 1.5, "vCPU_hours": 0.049, "longest_run": "Our DFT code, r²SCAN+D3 relaxation (2 atoms, 16×16×16 k-mesh, 4 steps): 19 s on 4 vCPUs (Intel Xeon)"}, {"method": "r²SCAN+D4", "program": "our DFT code", "values": {"formation energy": -2.272}, "volume_above_measured_percent": 2.2, "vCPU_hours": 0.043, "longest_run": "Our DFT code, r²SCAN+D4 relaxation (2 atoms, 16×16×16 k-mesh, 2 steps): 10 s on 4 vCPUs (Intel Xeon)"}, {"method": "r²SCAN+rVV10", "program": "our DFT code", "values": {"formation energy": -2.274, "cohesive energy": 5.74}, "volume_above_measured_percent": 1.8, "vCPU_hours": 0.079, "longest_run": "Our DFT code, r²SCAN+rVV10 relaxation (2 atoms, 16×16×16 k-mesh, 4 steps): 32 s on 4 vCPUs (AMD EPYC)"}, {"method": "SCAN", "program": "VASP 6.6.1", "values": {"formation energy": -2.204}, "volume_above_measured_percent": 2.7}], "hybrid functionals": [{"method": "B3LYP", "program": "our DFT code", "values": {"formation energy": -2.168}, "volume_above_measured_percent": 6.6, "vCPU_hours": 0.6, "longest_run": "Our DFT code, B3LYP relaxation (2 atoms, 9×9×9 k-mesh, 5 steps): 80 s on 16 vCPUs (AMD EPYC)"}, {"method": "HSE06", "program": "our DFT code", "values": {"formation energy": -2.201}, "volume_above_measured_percent": 1.6, "vCPU_hours": 1.2, "longest_run": "Our DFT code, HSE06 relaxation (2 atoms, 9×9×9 k-mesh, 4 steps): 3.7 min on 16 vCPUs (Intel Xeon)"}, {"method": "HSE06", "program": "VASP 6.6.1", "values": {"formation energy": -2.209}, "volume_above_measured_percent": 1.0}, {"method": "HSE06+D3", "program": "our DFT code", "values": {"formation energy": -2.299}, "volume_above_measured_percent": -3.3, "vCPU_hours": 0.79, "longest_run": "Our DFT code, HSE06+D3 relaxation (2 atoms, 9×9×9 k-mesh, 5 steps): 99 s on 16 vCPUs (AMD EPYC)"}, {"method": "HSEsol", "program": "our DFT code", "values": {"formation energy": -2.248}, "volume_above_measured_percent": -1.0, "vCPU_hours": 1.5, "longest_run": "Our DFT code, HSEsol relaxation (2 atoms, 9×9×9 k-mesh, 5 steps): 4.7 min on 16 vCPUs (Intel Xeon)"}, {"method": "PBE0", "program": "our DFT code", "values": {"formation energy": -2.21}, "volume_above_measured_percent": 1.6, "vCPU_hours": 1.2, "longest_run": "Our DFT code, PBE0 relaxation (2 atoms, 9×9×9 k-mesh, 4 steps): 3.5 min on 16 vCPUs (Intel Xeon)"}, {"method": "r²SCAN0", "program": "our DFT code", "values": {"formation energy": -2.37}, "volume_above_measured_percent": 2.1, "vCPU_hours": 0.66, "longest_run": "Our DFT code, r²SCAN0 relaxation (2 atoms, 9×9×9 k-mesh, 4 steps): 93 s on 16 vCPUs (AMD EPYC)"}, {"method": "r²SCANh", "program": "our DFT code", "values": {"formation energy": -2.304}, "volume_above_measured_percent": 2.6, "vCPU_hours": 0.77, "longest_run": "Our DFT code, r²SCANh relaxation (2 atoms, 9×9×9 k-mesh, 4 steps): 2.0 min on 16 vCPUs (Intel Xeon)"}], "the RPA": [{"method": "RPA", "program": "VASP 6.6.1", "structure_from": "r²SCAN+rVV10", "uncertainty_of_the_calculation": {"formation energy": 0.03}, "notes": ["The RPA's orbitals, r²SCAN's and not PBEsol's, were chosen here partly because they matched measured energies and volumes slightly better, in tests that may have included this crystal."], "values": {"formation energy": -2.11}}]}, "without_a_value": [{"methods": ["r²SCAN-L in VASP"], "why": "Our set-up doesn't run it."}, {"methods": ["OFR2 in VASP"], "why": "Our set-up doesn't run it."}, {"methods": ["AFQMC on cohesion"], "why": "Our set-up doesn't run it: AFQMC isn't set up for La, for want of an atomic dataset with which its Hartree–Fock and RPA parts are known to be sound."}, {"methods": ["diffusion Monte Carlo on cohesion"], "why": "Our set-up doesn't run it: As it's set up here, diffusion Monte Carlo takes only an insulator without moments, and this crystal isn't one."}]}